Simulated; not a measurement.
{"formula": "Li2VF5·H2O", "space_group": "P-1", "property": "relaxed structure and formation energy", "method": {"name": "r²SCAN+U (U = 1 eV on V)", "program": "dft", "known_error": "On oxides and halides with a U in our tests, it missed measured formation enthalpies by 0.03 eV per atom and volumes by 1% on average. Its competing phases and elements may have used any of our builds. Put on one zero, their energies agreed within 0.13 meV per atom in nine of ten, but about one magnetic run in fifty ended in another state."}, "notes": ["DFT took every step of the relaxation. No distortion of lower symmetry was looked for, except any that an order of spins or orbitals brings, so the crystal may be unstable against one.", "The hull is built from a list of measured and predicted phases of these elements, in the same method. Most of those were relaxed by a learned potential and then loosely by DFT, which in a few left the potential's cell as it was.", "The energies of the metals with a U, and of O₂, F₂ and Cl₂, each have a shift that is fitted to measured formation enthalpies.", "In our tests on fluorides of Cr and Co, the method favoured the metal's higher valence by about 0.2 eV per metal atom, which bears on the energy above the hull.", "A label such as Li1 counts that element's sites, in the structure's order.", "The formation energy is relative to bcc Li, V's fitted energy, O₂'s fitted energy, H₂ molecules and F₂'s fitted energy.", "In our tests on five chlorides and bromides, the gap in r²SCAN with a U was up to 1.5 eV too narrow. We have tested no fluoride, whose gap may be several eV too narrow.", "r²SCAN+U can choose the wrong magnetic order, or give one to a crystal that really has none."], "caution": "Some of these results are doubtful; see the notes after them.", "values": {"formation_energy_eV_per_atom": -2.61, "energy_above_hull_meV_per_atom": 25, "band_gap_eV": 1.94, "gap_is_direct": true, "least_direct_gap_eV": 1.94, "density_g_per_cm3": 2.7, "volume_Å3_per_atom": 9.96, "magnetic_order": "ferromagnetic", "kind_of_order_is_decided_in_this_method": false, "net_moment_μB_per_formula_unit": 2.0, "dimensions_of_bonding": 3, "is_polar": false, "nearest_neighbours_Å": {"O–H": 0.98, "H–F": 1.72, "Li–F": 1.83, "V–F": 1.9}, "neighbours": {"Li1": "4 F (2 at 1.83, 1 at 1.84 and 1 at 1.96 Å) [LiF₄, with angles of 90 to 122°]", "Li2": "4 F at 1.91 to 2.10 Å and 1 O at 2.19 Å", "V": "5 F at 1.90 to 1.98 Å and 1 O at 2.11 Å [VF₅O octahedron, angles 84 to 99°]", "O": "2 H at 0.98 Å (107° apart), 1 V at 2.11 Å and 1 Li at 2.19 Å", "H1": "1 O at 0.98 Å, facing 1 F at 1.72 Å (O–H···F 164°)", "H2": "1 O at 0.98 Å, facing 1 F at 1.76 Å (O–H···F 148°)", "F1 and F4": "2 Li at 1.83 to 2.10 Å and 1 V at 1.90 to 1.93 Å", "F2": "2 Li at 1.83 and 2.06 Å and 1 V at 1.98 Å", "F3 and F5": "1 H at 1.72 to 1.76 Å (bonded to another atom), 1 Li at 1.84 to 1.92 Å and 1 V at 1.92 Å"}, "shortest_distances_of_other_pairs_Å": {"Li–Li": 2.68, "Li–V": 2.98}, "lowest_mixture_of_other_formulas": [{"formula": "Li3VF6", "space_group": "C2/c", "share_of_atoms": 0.606, "formation_energy_eV_per_atom": -3.204, "structure_is_from": "the Materials Project"}, {"formula": "VF3·3H2O", "space_group": "R3m", "share_of_atoms": 0.394, "formation_energy_eV_per_atom": -1.758, "structure_is_from": "the Materials Project"}], "energy_above_that_mixture_meV_per_atom": 25, "lower_form_from_a_second_start": {"space_group": "P-1", "cell": {"a": 5.577, "b": 5.383, "c": 8.229, "alpha": 89.93, "beta": 86.9, "gamma": 62.08}, "sites": [["Li", "2i", 0.1921, 0.2511, 0.0488], ["Li", "2i", 0.2434, 0.2453, 0.4458], ["V", "2i", 0.2824, 0.7406, 0.2524], ["O", "2i", 0.4459, 0.6869, 0.7565], ["H", "2i", 0.2626, 0.732, 0.7233], ["H", "2i", 0.4141, 0.7482, 0.8714], ["F", "2i", 0.079, 0.6568, 0.0953], ["F", "2i", 0.0646, 0.1607, 0.2534], ["F", "2i", 0.0797, 0.6654, 0.4186], ["F", "2i", 0.5135, 0.1858, 0.5982], ["F", "2i", 0.4646, 0.8076, 0.0631]]}}, "structure": {"cell": {"a": 5.199, "b": 5.736, "c": 7.783, "alpha": 86.65, "beta": 86.16, "gamma": 71.24}, "sites": [["Li", "2i", 0.172, 0.2768, 0.0412], ["Li", "2i", 0.2541, 0.1936, 0.4305], ["V", "2i", 0.2959, 0.7366, 0.2507], ["O", "2i", 0.469, 0.6357, 0.7102], ["H", "2i", 0.3123, 0.6699, 0.6376], ["H", "2i", 0.4011, 0.7141, 0.8198], ["F", "2i", 0.0592, 0.6069, 0.1342], ["F", "2i", 0.0915, 0.0929, 0.2238], ["F", "2i", 0.1085, 0.7012, 0.4669], ["F", "2i", 0.4657, 0.151, 0.6276], ["F", "2i", 0.4723, 0.7649, 0.0298]], "relaxed_in": "r²SCAN+U (U = 1 eV on V)", "before_relaxation": {"source": "a calculated one from the Alexandria database", "space_group": "P-1", "cell": {"a": 5.352, "b": 5.864, "c": 7.863, "alpha": 86.67, "beta": 86.5, "gamma": 70.93}, "sites": [["Li", "2i", 0.1749, 0.2763, 0.0401], ["Li", "2i", 0.2504, 0.1971, 0.4307], ["V", "2i", 0.2979, 0.7362, 0.2507], ["O", "2i", 0.4698, 0.6339, 0.7114], ["H", "2i", 0.3151, 0.6691, 0.6378], ["H", "2i", 0.4067, 0.7107, 0.822], ["F", "2i", 0.0629, 0.6076, 0.1336], ["F", "2i", 0.097, 0.0919, 0.2245], ["F", "2i", 0.1158, 0.6986, 0.4695], ["F", "2i", 0.4638, 0.1523, 0.6281], ["F", "2i", 0.4698, 0.7657, 0.027]]}}, "notes_on_the_results": {"notes": ["The lowest orders that were compared lie within 1 meV per magnetic atom of each other, so in this method the crystal would order only below about 10 K, if at all, unless other pairs of spins couple more strongly.", "Through its 4 F, Li1 shares an edge with 1 Li, and corners with 1 Li (Li–F–Li 105°) and 4 V. Through its 1 O and 4 F, Li2 shares edges with 1 Li and 1 V, and corners with 1 Li (Li–F–Li 105°) and 3 V. Through its 1 O and 5 F, V shares an edge with 1 Li, and corners with 7 Li.", "Started from a learned potential's guess instead, DFT relaxes the crystal into another form, with space group P-1 and 9.91 Å³ per atom, which is 5 meV per atom lower. That form is ferromagnetic, with moments of up to 1.50 μB within atomic spheres.", "Neighbours in that form: Li1 has 5 F at 1.85 to 2.16 Å [distorted LiF₅ square pyramid]. Li2 has 5 F at 1.92 to 2.09 Å and 1 O at 2.49 Å [LiF₅O octahedron, uneven bonds, angles 74 to 113°]. V has 5 F at 1.88 to 2.00 Å and 1 O at 2.08 Å [VF₅O octahedron, angles 82 to 99°]. O has 2 H at 0.98 and 0.99 Å (103° apart), 1 V at 2.08 Å and 1 Li at 2.49 Å. H1 and H2 have 1 O at 0.98 to 0.99 Å, and face 1 F at 1.64 to 1.67 Å (O–H···F 157 to 162°). F1, F3 and F4 have 2 Li at 1.85 to 2.09 Å and 1 V at 1.88 to 1.95 Å. F2 and F5 have 1 H at 1.64 to 1.67 Å on another atom, 2 Li at 1.94 to 2.16 Å and 1 V at 1.94 to 2.00 Å. The shortest Li–Li distance is 2.69 Å and Li–V 3.06 Å.", "The other values and the later notes are of the crystal, and not of that form.", "No other structure of this formula was found to lie lower.", "The magnetic order is undecided, since the lowest states are too close to rank with confidence.", "Occupations of the d shells' natural orbitals, out of 1 for each spin, with U = 1 eV on V: V, majority 0.99 × 2, 0.23, 0.18, 0.12 and minority 0.19, 0.17, 0.10, 0.06 × 2.", "The electrons with a U may settle in several states, and this is the lowest that a search found in this cell.", "The band gap is direct, at the zone-boundary point k = (0, 0.5, 0). Both edges of the gap belong to the majority spin. The conduction bands are as low at the zone-boundary point k = (0.5, 0.5, 0), to within 0.01 eV. Here k is in the reciprocal axes of the conventional cell."]}, "run_times": {"relaxation_and_ground_state": ["The learned potential PET-OMat, first guess at the structure, which DFT may not use (22 atoms): 13 s on 4 vCPUs (AMD EPYC).", "r²SCAN+U single point, 52 runs (spin-polarised): from 5 s (22 atoms, 32 k-points, light settings) to 58 s (22 atoms, 168 k-points) on 16 vCPUs, summing to 11 min.", "r²SCAN+U single point, 4 runs (22 atoms, light settings): from 7 s (32 k-points) to 20 s (24 k-points, spin-polarised) on 4 vCPUs, summing to 50 s.", "r²SCAN+U search for the lowest filling of the orbitals, 4 runs (22 atoms, spin-polarised, light settings): from 6 s to 74 s (both of those: 12 k-points) on 4 vCPUs, summing to 2.7 min.", "r²SCAN+U relaxation, 4 runs (22 atoms, spin-polarised): from 13 s (32 k-points, 6 steps) to 44 s (48 k-points, 15 steps) on 16 vCPUs (Intel Xeon), summing to 1.7 min.", "r²SCAN+U single point with band energies, 2 runs (22 atoms, 168 k-points, spin-polarised): 33 s (bands at 38 k-points) and 54 s (bands at 148 k-points) on 16 vCPUs (Intel Xeon).", "Together these used 4.1 vCPU-hours."]}}